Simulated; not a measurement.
{"formula": "ScAgZn10", "space_group": "Pmmm", "property": "pair of antisites", "of": {"defect": "two of Ag, Sc and Zn on each other's sites", "charge": 0}, "method": {"name": "r²SCAN supercell, relaxed in a fixed cell", "program": "dft", "known_error": "It wasn't checked against measurement; in our tests larger cells changed it by up to 0.52 eV, and may change it by more where the two atoms aren't neighbours or leave their sites."}, "notes": ["An element's sites are numbered in the order in which the structure lists them."], "structure": {"cell": {"a": 4.196, "b": 5.034, "c": 8.875}, "sites": [["Sc", "1a", 0, 0, 0], ["Ag", "1g", 0, 0.5, 0.5], ["Zn", "1d", 0.5, 0, 0.5], ["Zn", "1f", 0.5, 0.5, 0], ["Zn", "2q", 0, 0, 0.3396], ["Zn", "2r", 0, 0.5, 0.1838], ["Zn", "4v", 0.5, 0.2416, 0.2389]], "relaxed_in": "r²SCAN", "starting_structure": "a calculated one from the Alexandria database"}, "values": {"energy_to_exchange_two_nearby_atoms_eV": null}, "ground_state": {"method": "r²SCAN", "program": "dft", "energy_above_hull_meV_per_atom": 80, "magnetic_order": "none"}, "notes_on_the_results": {"notes": ["Its energy isn't settled. The crystal itself has a lower form, into which the defect lets it relax. With both atoms back on their own sites, the supercell of 48 atoms relaxes to 35 meV per atom under the crystal, or 1.67 eV in all. There Zn has moved furthest, by 1.72 Å, and to within 0.1 Å the space group is C2/m. In a supercell of 48 atoms that repeats every 9.8 Å, the calculation gave 0.12 eV for the exchange of Ag–Zn5 (3.39 Å). The swap is set against the supercell relaxed without it, which lies 1.67 eV under the undistorted crystal. A lone swap's energy in this crystal may be very different, so nothing here counts as a value. A learned potential (PET-OMat) finds the crystal itself ready to distort, as DFT does, so DFT started from the undistorted crystal. Other minima weren't looked for, and one may be lower."]}, "run_times": {"this_property": ["The learned potential PET-OMat, relaxations of a supercell with an antisite pair (48 atoms, 11 defect positions): 51 s on 16 vCPUs (Intel Xeon).", "r²SCAN relaxation in a fixed cell, 12 runs (48 atoms, 3×3×3 k-mesh): from 60 s (12 steps) to 5.1 min (16 steps) on 16 vCPUs, summing to 29 min.", "r²SCAN single point, 25 runs: from 21 s (48 atoms, 3×3×3 k-mesh, spin-polarised) to 9.5 min (48 atoms, 6×6×6 k-mesh) on 16 vCPUs, summing to 45 min.", "r²SCAN single point (12 atoms, 108 k-points): 9 s on 4 vCPUs (AMD EPYC).", "Together these used 20 vCPU-hours.", "Its runs, timed or not, include those on the perfect crystal."]}}